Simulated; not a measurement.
{"material": "amorphous Ga₀.₆Ti₀.₄O₁.₇ on monolayer WSe₂", "family": "amorphous insulators on monolayer channels", "design": {"channel": "WSe2", "host": "Ga", "guest": "Ti", "share": 0.4, "nitrogen": 0}, "what": "one periodic stack of amorphous Ga₀.₆Ti₀.₄O₁.₇ and monolayer WSe₂, with two interfaces", "formula": "Ga30Ti20W12H8O89Se24", "method": "A stack is periodic, with one perfect trigonal prismatic sheet of 12 formula units between the two faces of a film of the insulator. The film was melted and quenched alone by the learned potential PET-MAD, with every mass set to 25 u, and four hydrogens on each face, which extra anions balance (two H₂O in an oxide). Restraints kept it within 21 Å, the anions apart, and each hydrogen on an anion near its face. That potential, with D3's dispersion, laid the sheet on the film and set the stack's height. Then r²SCAN+rVV10 relaxed its atoms for up to about eight steps at Γ, and r²SCAN at one other k-point lined up the sheet and the film's middle by the potentials at their atoms. The insulator's edges are medians over 6 cells of the glass alone, which PET-MAD quenched and r²SCAN relaxed. They are from PBE0 with 1/ε∞ of exact exchange, in one snapshot of PET-MAD's zero-point and 300 K vibrations. The sheet is cut from the 2H crystal, as r²SCAN+rVV10 relaxes that. Its edges are the free sheet's in HSE06, each moved as spin–orbit coupling moves r²SCAN's. The code is our DFT code, but for the crystal, the spin–orbit shifts and the glass's ε∞, which are VASP's.", "check_against_measurements": {"summary": "This method failed its check, against 20 barriers for holes by photoemission on MoS₂ and WS₂ of one or more layers. A change of insulator was 1.31 eV off (root mean square), where 0.5 was allowed and predicting no change gives 1.28. The values were 1.0 eV off, and the worst, one each of TiO₂ and ZnO, 2.5 eV. Three changes of channel on silica were 0.95 eV off, against 0.57. Six conduction edges by internal photoemission were from 0.4 eV too low to 1.4 eV too high. These figures are from before hydrogen was tethered to the anions in the melt. The channel's gap, which the barrier for electrons subtracts, is unchecked, as are the density, the permittivity and the bonds.", "properties": {}}, "caveats": ["The barriers rest on the dipoles of the film's faces, which the potential and the assumed amount of hydrogen set, and the standard errors leave that out. The potential feels no long-range field, and nothing keeps a film unpolarised. So a stack's barriers are for the film's middle, between faces whose own can differ by 2 eV. An insulator that is grown on a sheet may meet it quite differently, and its screening of the sheet's gap isn't included.", "A stack has a gap if r²SCAN gives it over 0.3 eV at its one k-point. The others are averaged in, and the mean is unsound if they are the majority.", "By our own rule, a cell is partly crystallised if its cations' strongest Bragg peak is over half a perfect crystal's. Glassy ones have 0.15 to 0.4 of it, and some lie between.", "The hybrid's gaps of these glasses can miss those of real films by about 2 eV either way. Silica's is 9.9 eV against a measured 8.9 (Afanas'ev and Stesmans, 2000).", "The quick quench leaves defects in some films, such as molecules of water, or silicon with under four anions."], "this_stack": {"electron_barrier_ev": 0.06, "hole_barrier_ev": 3.745, "r2scan_gap_at_one_k_point_ev": 1.126}, "mean_of_all_stacks": {"electron_barrier_ev": 0.249, "hole_barrier_ev": 3.554, "percent_with_a_gap": 100.0}, "partly_crystallised": false, "strongest_bragg_peak_of_the_cations": 0.305, "closest_pair_across_without_hydrogen": {"atoms": "Se–O", "angstrom": 3.06}, "hydrogens_on_no_anion": 0, "oxygens_with_two_or_more_hydrogens": 0, "quench_ps": 15.3, "structure_from_learned_potential": {"lattice_angstrom": [[11.424, 0.0, 0.0], [-5.712, 9.894, 0.0], [0.0, 0.0, 26.07]], "sites_fractional": [["W", 0.148, 0.6382, 0.0648], ["Se", 0.8147, 0.3043, 0.0007], ["Se", 0.8148, 0.3048, 0.1276], ["W", 0.3144, 0.971, 0.065], ["Se", 0.9819, 0.6381, 0.0006], ["Se", 0.9813, 0.6381, 0.1285], ["W", 0.1487, 0.1375, 0.0643], ["Se", 0.815, 0.8035, 0.0001], ["Se", 0.8151, 0.8048, 0.1282], ["W", 0.3148, 0.4716, 0.065], ["Se", 0.9823, 0.1381, 0.0004], ["Se", 0.9816, 0.137, 0.1271], ["W", 0.4795, 0.8032, 0.0651], ["Se", 0.1487, 0.4718, 0.0008], ["Se", 0.1473, 0.4708, 0.1285], ["W", 0.4817, 0.3047, 0.0649], ["Se", 0.1487, 0.9711, 0.0007], ["Se", 0.1474, 0.9711, 0.1286], ["W", 0.6489, 0.6381, 0.0646], ["Se", 0.3157, 0.3055, 0.0011], ["Se", 0.3144, 0.3044, 0.1285], ["W", 0.8156, 0.97, 0.0637], ["Se", 0.4814, 0.6379, 0.0012], ["Se", 0.4819, 0.6379, 0.1286], ["W", 0.6474, 0.1376, 0.0643], ["Se", 0.3145, 0.8048, 0.001], ["Se", 0.314, 0.8045, 0.1291], ["W", 0.8151, 0.472, 0.0644], ["Se", 0.481, 0.1378, 0.001], ["Se", 0.482, 0.1379, 0.1287], ["W", 0.9815, 0.8043, 0.0645], ["Se", 0.648, 0.471, 0.0008], ["Se", 0.6488, 0.4717, 0.1284], ["W", 0.9819, 0.3047, 0.0642], ["Se", 0.6456, 0.9688, 0.0017], ["Se", 0.6491, 0.9703, 0.127], ["O", 0.0054, 0.0675, 0.6418], ["Ga", 0.0259, 0.8512, 0.4945], ["Ga", 0.2737, 0.1362, 0.4119], ["O", 0.6755, 0.1248, 0.4012], ["O", 0.7303, 0.3346, 0.6776], ["O", 0.4369, 0.4942, 0.3503], ["O", 0.256, 0.2587, 0.6618], ["Ti", 0.505, 0.597, 0.2948], ["Ga", 0.4725, 0.7579, 0.4197], ["Ga", 0.0533, 0.599, 0.5203], ["Ti", 0.3196, 0.9043, 0.437], ["O", 0.2578, 0.1341, 0.7598], ["Ti", 0.5672, 0.3039, 0.4564], ["O", 0.1661, 0.4947, 0.4908], ["O", 0.5098, 0.3775, 0.7133], ["O", 0.7044, 0.1626, 0.5885], ["Ti", 0.8666, 0.494, 0.7166], ["Ga", 0.8923, 0.7781, 0.8395], ["O", 0.1967, 0.8615, 0.4949], ["O", 0.2197, 0.1597, 0.3493], ["O", 0.4887, 0.4108, 0.6068], ["O", 0.1869, 0.8738, 0.3923], ["O", 0.41, 0.0929, 0.4355], ["O", 0.7186, 0.6618, 0.5753], ["Ga", 0.1351, 0.2549, 0.3435], ["Ga", 0.8312, 0.5566, 0.4325], ["O", 0.6704, 0.0411, 0.2407], ["O", 0.9472, 0.8022, 0.6393], ["Ga", 0.3102, 0.3751, 0.6065], ["Ti", 0.354, 0.6273, 0.5177], ["O", 0.6818, 0.7067, 0.2963], ["Ti", 0.6096, 0.4013, 0.6569], ["O", 0.7354, 0.448, 0.5835], ["O", 0.9744, 0.7, 0.5424], ["O", 0.1714, 0.3469, 0.4071], ["O", 0.9565, 0.1897, 0.3185], ["O", 0.4327, 0.8732, 0.3806], ["Ga", 0.2322, 0.583, 0.3082], ["O", 0.2447, 0.8881, 0.637], ["Ti", 0.832, 0.0578, 0.2681], ["Ga", 0.7846, 0.3296, 0.5555], ["O", 0.1215, 0.0422, 0.4517], ["O", 0.2608, 0.8814, 0.7328], ["O", 0.1748, 0.3958, 0.2954], ["O", 0.7119, 0.967, 0.3259], ["O", 0.4404, 0.9986, 0.5534], ["O", 0.4093, 0.3134, 0.4345], ["Ga", 0.6015, 0.4863, 0.5439], ["O", 0.9225, 0.2297, 0.2269], ["Ga", 0.8199, 0.9906, 0.6525], ["O", 0.5083, 0.6706, 0.6454], ["O", 0.7563, 0.5715, 0.6746], ["O", 0.7787, 0.6096, 0.866], ["O", 0.7663, 0.071, 0.9036], ["O", 0.7632, 0.8475, 0.6987], ["O", 0.6912, 0.3803, 0.4007], ["O", 0.9632, 0.4198, 0.7354], ["O", 0.2386, 0.0474, 0.57], ["Ga", 0.0936, 0.0712, 0.5805], ["Ga", 0.755, 0.2912, 0.3609], ["O", 0.9114, 0.8842, 0.3507], ["O", 0.1737, 0.2534, 0.5594], ["Ga", 0.9426, 0.5829, 0.2949], ["O", 0.0664, 0.3703, 0.6445], ["O", 0.2581, 0.4991, 0.5813], ["O", 0.9212, 0.7527, 0.4391], ["O", 0.7104, 0.9184, 0.5963], ["O", 0.6729, 0.4914, 0.477], ["Ga", 0.1417, 0.7477, 0.6824], ["O", 0.8832, 0.944, 0.246], ["O", 0.5972, 0.1567, 0.3164], ["O", 0.8017, 0.1291, 0.6829], ["Ti", 0.5957, 0.7211, 0.5867], ["O", 0.7294, 0.2745, 0.4886], ["Ti", 0.791, 0.1634, 0.455], ["Ga", 0.165, 0.9441, 0.7671], ["O", 0.0316, 0.9448, 0.7275], ["O", 0.8534, 0.3803, 0.3034], ["Ti", 0.8885, 0.7753, 0.7029], ["O", 0.9073, 0.6093, 0.3645], ["O", 0.4922, 0.1757, 0.6397], ["O", 0.4941, 0.1278, 0.7384], ["O", 0.5037, 0.7761, 0.7435], ["O", 0.2545, 0.6642, 0.6723], ["O", 0.559, 0.6122, 0.7983], ["O", 0.367, 0.7807, 0.4704], ["O", 0.0772, 0.8269, 0.8234], ["Ga", 0.9627, 0.2841, 0.7006], ["O", 0.9192, 0.9274, 0.8717], ["Ti", 0.673, 0.5263, 0.8114], ["Ti", 0.5981, 0.9802, 0.5574], ["O", 0.4843, 0.5745, 0.5374], ["O", 0.4832, 0.4835, 0.2398], ["Ga", 0.4249, 0.1501, 0.5728], ["O", 0.9697, 0.9612, 0.5304], ["Ga", 0.4436, 0.7687, 0.6789], ["Ga", 0.5796, 0.0025, 0.3476], ["Ti", 0.01, 0.8017, 0.3697], ["Ga", 0.3642, 0.4389, 0.4124], ["O", 0.484, 0.7865, 0.5553], ["O", 0.7352, 0.9393, 0.8021], ["Ga", 0.7781, 0.9056, 0.3799], ["Ti", 0.4504, 0.2463, 0.7619], ["O", 0.0041, 0.592, 0.6405], ["O", 0.7955, 0.7263, 0.7764], ["O", 0.8635, 0.048, 0.426], ["Ti", 0.1323, 0.5396, 0.6232], ["Ti", 0.856, 0.0384, 0.8526], ["O", 0.9923, 0.69, 0.7275], ["Ga", 0.0883, 0.3508, 0.5392], ["O", 0.5096, 0.2856, 0.5264], ["Ti", 0.66, 0.793, 0.7623], ["O", 0.0535, 0.2156, 0.7361], ["O", 0.8266, 0.6073, 0.2488], ["Ti", 0.9916, 0.3472, 0.2766], ["O", 0.5266, 0.3519, 0.8193], ["Ti", 0.0806, 0.4573, 0.4223], ["O", 0.6335, 0.7764, 0.4112], ["O", 0.9126, 0.3214, 0.4042], ["O", 0.3958, 0.5855, 0.45], ["O", 0.977, 0.4292, 0.5599], ["Ga", 0.9924, 0.0789, 0.4741], ["Ga", 0.3893, 0.0064, 0.6834], ["O", 0.9803, 0.5421, 0.457], ["Ga", 0.8651, 0.6402, 0.6015], ["Ga", 0.2543, 0.872, 0.5652], ["Ti", 0.1298, 0.1387, 0.703], ["O", 0.7708, 0.4734, 0.7734], ["Ga", 0.8614, 0.79, 0.2799], ["O", 0.4045, 0.6838, 0.2901], ["O", 0.0217, 0.7822, 0.2973], ["O", 0.2088, 0.6837, 0.5614], ["Ga", 0.6572, 0.1518, 0.6587], ["O", 0.0808, 0.553, 0.2694], ["O", 0.9874, 0.2016, 0.8337], ["O", 0.1712, 0.5784, 0.3745], ["O", 0.6711, 0.0154, 0.4971], ["O", 0.9594, 0.2136, 0.4988], ["O", 0.5163, 0.9557, 0.6614], ["H", 0.4033, 0.3956, 0.2399], ["H", 0.731, 0.5416, 0.2487], ["H", 0.6219, 0.1536, 0.2808], ["H", 0.6842, 0.0891, 0.2089], ["H", 0.7527, 0.1474, 0.9021], ["H", 0.0745, 0.7449, 0.8117], ["H", 0.462, 0.5658, 0.798], ["H", 0.0279, 0.2233, 0.7994]]}, "structure_after_r2scan": {"lattice_angstrom": [[11.424, 0.0, 0.0], [-5.712, 9.894, 0.0], [0.0, 0.0, 26.07]], "sites_fractional": [["W", 0.0968, 0.5773, 0.0624], ["Se", 0.7636, 0.2453, 0.9994], ["Se", 0.7637, 0.2443, 0.126], ["W", 0.2633, 0.9107, 0.0627], ["Se", 0.9303, 0.5781, 0.9984], ["Se", 0.9311, 0.5777, 0.1268], ["W", 0.0972, 0.0772, 0.0627], ["Se", 0.7638, 0.7438, 0.9984], ["Se", 0.7636, 0.7444, 0.1269], ["W", 0.264, 0.4109, 0.0623], ["Se", 0.9314, 0.0775, 0.9986], ["Se", 0.9301, 0.0772, 0.1263], ["W", 0.4293, 0.7429, 0.0624], ["Se", 0.0973, 0.4108, 0.9982], ["Se", 0.0979, 0.4114, 0.1264], ["W", 0.431, 0.2443, 0.0626], ["Se", 0.0967, 0.9106, 0.9986], ["Se", 0.0969, 0.9107, 0.127], ["W", 0.5971, 0.5775, 0.0627], ["Se", 0.264, 0.2437, 0.9986], ["Se", 0.2641, 0.2445, 0.1267], ["W", 0.7636, 0.9104, 0.0622], ["Se", 0.4306, 0.5771, 0.9983], ["Se", 0.4298, 0.5771, 0.1266], ["W", 0.596, 0.076, 0.0623], ["Se", 0.2632, 0.7441, 0.9984], ["Se", 0.2632, 0.7436, 0.1267], ["W", 0.7637, 0.4123, 0.0627], ["Se", 0.43, 0.0772, 0.9985], ["Se", 0.4305, 0.0771, 0.1267], ["W", 0.9304, 0.7441, 0.0628], ["Se", 0.597, 0.4113, 0.9984], ["Se", 0.5972, 0.4113, 0.1269], ["W", 0.9314, 0.2443, 0.0625], ["Se", 0.5955, 0.9087, 0.9985], ["Se", 0.5959, 0.9086, 0.1261], ["O", 0.0163, 0.082, 0.6421], ["Ga", 0.0379, 0.8662, 0.4951], ["Ga", 0.2864, 0.1514, 0.4131], ["O", 0.6847, 0.1398, 0.4006], ["O", 0.7421, 0.3483, 0.6764], ["O", 0.4591, 0.5041, 0.3527], ["O", 0.267, 0.2751, 0.662], ["Ti", 0.5363, 0.6238, 0.303], ["Ga", 0.4834, 0.7746, 0.4194], ["Ga", 0.0629, 0.6125, 0.5206], ["Ti", 0.3328, 0.9203, 0.4375], ["O", 0.2713, 0.1479, 0.7582], ["Ti", 0.5801, 0.3169, 0.4561], ["O", 0.1779, 0.5083, 0.4908], ["O", 0.522, 0.3912, 0.7132], ["O", 0.7144, 0.1755, 0.5887], ["Ti", 0.8785, 0.5084, 0.7153], ["Ga", 0.8993, 0.7902, 0.8409], ["O", 0.2085, 0.8768, 0.4953], ["O", 0.2381, 0.1803, 0.3505], ["O", 0.4993, 0.4237, 0.6068], ["O", 0.2026, 0.8942, 0.3929], ["O", 0.4237, 0.1092, 0.4366], ["O", 0.7285, 0.6749, 0.5745], ["Ga", 0.1489, 0.2707, 0.3432], ["Ga", 0.8435, 0.5709, 0.4316], ["O", 0.6857, 0.0511, 0.2372], ["O", 0.9557, 0.8165, 0.6393], ["Ga", 0.3214, 0.3904, 0.6063], ["Ti", 0.3658, 0.6422, 0.517], ["O", 0.7143, 0.7406, 0.3134], ["Ti", 0.6198, 0.4128, 0.6562], ["O", 0.7479, 0.4623, 0.583], ["O", 0.987, 0.7156, 0.5435], ["O", 0.1839, 0.3625, 0.4073], ["O", 0.9716, 0.2078, 0.3179], ["O", 0.446, 0.8924, 0.3814], ["Ga", 0.248, 0.6001, 0.3091], ["O", 0.256, 0.9009, 0.637], ["Ti", 0.8468, 0.0744, 0.2664], ["Ga", 0.7953, 0.3423, 0.5551], ["O", 0.1339, 0.0585, 0.4528], ["O", 0.2725, 0.897, 0.7329], ["O", 0.1914, 0.4148, 0.2964], ["O", 0.7283, 0.988, 0.3252], ["O", 0.4504, 0.0123, 0.5534], ["O", 0.4202, 0.3274, 0.4374], ["Ga", 0.6127, 0.4996, 0.5435], ["O", 0.9362, 0.2459, 0.2269], ["Ga", 0.8307, 0.0032, 0.6526], ["O", 0.5184, 0.6834, 0.6446], ["O", 0.7679, 0.5842, 0.6735], ["O", 0.7913, 0.6174, 0.8647], ["O", 0.7449, 0.0654, 0.9024], ["O", 0.7739, 0.8608, 0.699], ["O", 0.702, 0.3926, 0.4005], ["O", 0.9734, 0.4326, 0.7347], ["O", 0.2489, 0.0618, 0.5708], ["Ga", 0.1032, 0.0851, 0.5803], ["Ga", 0.7679, 0.306, 0.3597], ["O", 0.9443, 0.9199, 0.3551], ["O", 0.1837, 0.2676, 0.56], ["Ga", 0.9552, 0.5982, 0.2954], ["O", 0.0791, 0.3843, 0.645], ["O", 0.269, 0.5136, 0.5814], ["O", 0.9351, 0.7663, 0.44], ["O", 0.7209, 0.9322, 0.5964], ["O", 0.6857, 0.5047, 0.4769], ["Ga", 0.1539, 0.7615, 0.6829], ["O", 0.8963, 0.9563, 0.2473], ["O", 0.6135, 0.1724, 0.3145], ["O", 0.8139, 0.1427, 0.6825], ["Ti", 0.607, 0.7359, 0.5861], ["O", 0.7425, 0.288, 0.4885], ["Ti", 0.8016, 0.1749, 0.4532], ["Ga", 0.1759, 0.958, 0.7675], ["O", 0.0442, 0.9593, 0.7273], ["O", 0.8698, 0.3981, 0.3035], ["Ti", 0.9001, 0.7902, 0.7036], ["O", 0.9168, 0.6258, 0.3647], ["O", 0.5027, 0.1899, 0.6392], ["O", 0.5107, 0.1432, 0.7368], ["O", 0.513, 0.7867, 0.743], ["O", 0.2652, 0.6777, 0.6724], ["O", 0.5709, 0.6232, 0.798], ["O", 0.3772, 0.7943, 0.4707], ["O", 0.0906, 0.8555, 0.8265], ["Ga", 0.9753, 0.297, 0.7009], ["O", 0.9101, 0.9294, 0.8751], ["Ti", 0.6837, 0.5365, 0.8111], ["Ti", 0.6091, 0.9951, 0.5572], ["O", 0.494, 0.5872, 0.5371], ["O", 0.5415, 0.531, 0.2459], ["Ga", 0.4352, 0.1643, 0.5723], ["O", 0.9795, 0.975, 0.5304], ["Ga", 0.4545, 0.7816, 0.6786], ["Ga", 0.5923, 0.0173, 0.3464], ["Ti", 0.0238, 0.8212, 0.371], ["Ga", 0.3763, 0.4521, 0.4135], ["O", 0.4951, 0.8001, 0.555], ["O", 0.7417, 0.9498, 0.8015], ["Ga", 0.7881, 0.9126, 0.3763], ["Ti", 0.4636, 0.2593, 0.7613], ["O", 0.0159, 0.6055, 0.6408], ["O", 0.8085, 0.7408, 0.7765], ["O", 0.8685, 0.0573, 0.4258], ["Ti", 0.144, 0.5531, 0.623], ["Ti", 0.85, 0.0429, 0.856], ["O", 0.0039, 0.7048, 0.727], ["Ga", 0.0984, 0.3638, 0.5384], ["O", 0.5242, 0.3004, 0.5267], ["Ti", 0.6694, 0.8043, 0.7623], ["O", 0.065, 0.2289, 0.7371], ["O", 0.8365, 0.6262, 0.2509], ["Ti", 0.0083, 0.3644, 0.2761], ["O", 0.5382, 0.3616, 0.8186], ["Ti", 0.0919, 0.4703, 0.4224], ["O", 0.645, 0.7947, 0.4121], ["O", 0.9235, 0.3345, 0.4036], ["O", 0.4072, 0.6014, 0.4492], ["O", 0.9883, 0.4423, 0.5601], ["Ga", 0.0001, 0.0902, 0.4728], ["Ga", 0.4002, 0.0207, 0.6831], ["O", 0.9906, 0.5538, 0.4575], ["Ga", 0.8751, 0.6541, 0.6017], ["Ga", 0.2649, 0.8856, 0.5651], ["Ti", 0.1424, 0.154, 0.7031], ["O", 0.78, 0.4859, 0.7712], ["Ga", 0.8775, 0.8045, 0.2795], ["O", 0.4264, 0.7004, 0.2994], ["O", 0.035, 0.7971, 0.299], ["O", 0.2191, 0.6972, 0.5613], ["Ga", 0.6684, 0.1648, 0.6593], ["O", 0.0974, 0.5718, 0.2706], ["O", 0.9854, 0.2033, 0.8364], ["O", 0.1821, 0.5938, 0.3754], ["O", 0.6789, 0.0288, 0.4965], ["O", 0.9708, 0.2279, 0.4973], ["O", 0.5266, 0.9686, 0.6613], ["H", 0.4699, 0.4412, 0.2379], ["H", 0.74, 0.5637, 0.2469], ["H", 0.6351, 0.1712, 0.2785], ["H", 0.6999, 0.0996, 0.2053], ["H", 0.7578, 0.1513, 0.9141], ["H", 0.1135, 0.7849, 0.8297], ["H", 0.4741, 0.5784, 0.8008], ["H", 0.0313, 0.2278, 0.8032]]}, "definitions": "The barrier for holes is the channel's valence edge less the insulator's, and that for electrons is the insulator's conduction edge less the channel's. By our own rule, the glass's valence edge passes over one filled level for every 20 anions, which in oxides usually puts it 0.2 to 0.7 eV under the highest, and with nitrogen can put it further. Its conduction edge passes over up to as many empty levels that are spread over fewer than ten atoms.", "run_times": ["r²SCAN and HSE06 on the channel in our DFT code, 2 runs (3 to 12 atoms): 24 to 45 s each on 16 vCPUs (AMD EPYC, Intel Xeon).", "melt, quench and vibrations of the glass with PET-MAD, 6 runs (116 atoms): 2,229 to 3,043 s each on 4 vCPUs (AMD EPYC).", "r²SCAN relaxation of the glass in our DFT code, 6 runs (116 atoms): 221 to 448 s each on 16 vCPUs (AMD EPYC).", "levels of the glass in our DFT code, once with HSE06 and twice with dielectric-dependent PBE0, 6 runs (116 atoms): 527 to 951 s each on 16 vCPUs (AMD EPYC, Intel Xeon).", "melt and quench of the film with PET-MAD, 16 runs (147 atoms): 1,095 to 5,265 s each on 4 vCPUs (AMD EPYC, Intel Xeon).", "relaxation of the sheet on the film with PET-MAD and D3, 16 runs (183 atoms): 230 to 842 s each on 4 vCPUs (AMD EPYC, Intel Xeon).", "r²SCAN+rVV10 relaxation of the stack in our DFT code, 16 runs (183 atoms): 98 to 645 s each on 16 vCPUs (AMD EPYC, Intel Xeon)."]}